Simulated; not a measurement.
{"formula": "MgCd2Se3", "space_group": "Imm2", "property": "Seebeck coefficient against doping and temperature", "of": {"carriers": "holes"}, "method": {"name": "Boltzmann equation at a constant relaxation time, on HSE06's bands with spin–orbit coupling, as our own script fitted them to its levels and r²SCAN's", "program": "The DFT code and BoltzTraP2 26.3.1"}, "notes": ["BoltzTraP2 interpolated the bands from 252 k-points that symmetry leaves distinct, and misses further points near the edges by about 1 meV.", "Each mass is that of one parabolic band with as many holes and the same conductivity or Seebeck coefficient.", "The values without an axis are for grains of all orientations side by side.", "While one sign of carrier conducts, the coefficient depends on how the relaxation time changes with energy, and not on its length. The second set of values has scattering in proportion to the density of states, which in doped crystals missed measurements by more, nearly always falling short, and sometimes had the wrong sign.", "Doping only moves the Fermi level in the static crystal's bands, which is crude at 10²¹ per cm³. Phonon drag and polarons are left out, and whether the crystal can be so doped or so heated isn't calculated.", "The remaining notes are on the crystal's structure and ground state.", "The gap in r²SCAN+rVV10 is typically 20 to 30% too narrow, by our tests."], "caution": "Some of these results are doubtful; see the notes after them.", "values": {"net_doping_per_cm3": [1e+18, 1e+19, 1e+20, 1e+21], "seebeck_coefficient_microvolt_per_K": {"300 K": [519, 326, 157, 55], "600 K": [635, 438, 249, 102], "900 K": [701, 503, 309, 142]}, "seebeck_coefficient_with_scattering_by_density_of_states_microvolt_per_K": {"300 K": [415, 229, 95, 25], "600 K": [545, 349, 171, 52], "900 K": [615, 418, 228, 79]}, "seebeck_coefficient_by_axis_microvolt_per_K": {"a": {"300 K": [504, 312, 153, 58], "600 K": [632, 435, 249, 103], "900 K": [701, 503, 310, 141]}, "b": {"300 K": [536, 341, 162, 50], "600 K": [638, 440, 249, 101], "900 K": [703, 505, 311, 146]}, "c": {"300 K": [529, 334, 157, 54], "600 K": [636, 438, 248, 102], "900 K": [700, 502, 308, 139]}}, "conductivity_over_relaxation_time_1e18_per_ohm_m_s": {"300 K": [0.032, 0.32, 3.0, 26], "600 K": [0.029, 0.29, 2.8, 25], "900 K": [0.027, 0.27, 2.6, 24]}, "conductivity_over_relaxation_time_by_axis_1e18_per_ohm_m_s": {"a": {"300 K": [0.044, 0.43, 3.8, 33], "600 K": [0.037, 0.37, 3.6, 32], "900 K": [0.034, 0.34, 3.3, 30]}, "b": {"300 K": [0.024, 0.24, 2.4, 20], "600 K": [0.023, 0.23, 2.3, 20], "900 K": [0.021, 0.21, 2.1, 19]}, "c": {"300 K": [0.029, 0.29, 2.9, 24], "600 K": [0.027, 0.27, 2.7, 23], "900 K": [0.025, 0.25, 2.4, 22]}}, "fermi_level_below_the_valence_band_top_eV": {"300 K": [-0.08, -0.02, 0.06, 0.23], "600 K": [-0.23, -0.11, 0.02, 0.22], "900 K": [-0.42, -0.24, -0.05, 0.19]}, "conductivity_mass_in_electron_masses": {"300 K": [0.87, 0.88, 0.93, 1.1], "600 K": [0.97, 0.98, 1.0, 1.1], "900 K": [1.1, 1.1, 1.1, 1.2]}, "seebeck_mass_in_electron_masses": {"300 K": [1.2, 1.3, 1.4, 1.8], "600 K": [1.5, 1.5, 1.6, 1.8], "900 K": [1.7, 1.7, 1.7, 1.9]}, "highest_power_factor_over_relaxation_time_1e10_W_per_m_K2_s": {"300 K": 7.9, "600 K": 26, "900 K": 48}, "doping_at_that_power_factor_per_cm3": {"300 K": 2e+20, "600 K": 8e+20, "900 K": 1e+21}, "seebeck_coefficient_at_that_power_factor_microvolt_per_K": {"300 K": 108, "600 K": 112, "900 K": 142}, "gap_of_these_bands_eV": 2.05}, "structure": {"cell": {"a": 4.279, "b": 12.809, "c": 6.035}, "sites": [["Mg", "2a", 0, 0, 0], ["Cd", "4d", 0, 0.3343, 0.9967], ["Se", "2b", 0, 0.5, 0.7349], ["Se", "4d", 0, 0.1628, 0.7537]], "relaxed_in": "r²SCAN+rVV10", "starting_structure": "a calculated one from the Alexandria database"}, "ground_state": {"method": "r²SCAN+rVV10", "program": "dft", "energy_above_hull_meV_per_atom": 9, "magnetic_order": "none"}, "notes_on_the_results": {"notes": ["The bands are r²SCAN's, corrected by a fit to HSE06's own levels at 41 k-points. Near the edges the fit misses a point that is left out of it by about 1 meV, on average.", "The bands have a gap of 2.05 eV, against a gap of 1.64 eV in r²SCAN with spin–orbit coupling.", "Within 0.3 eV of their top, the valence bands have maxima at Γ (one valley) and at Γ (one valley, 0.04 eV lower).", "The highest power factor is sought among the dopings of 10¹⁷ to 10²¹ per cm³ that give the coefficient the carriers' own sign, and leave the Fermi level within 0.5 eV of the gap. At 900 K it is still rising at one of those limits."], "on_the_method": {"known_error": "In our only tests with gaps over 1 eV in r²SCAN, on three oxides and TiCoSb, whose gaps reach 2.2 eV, it fell short of all 14 measured coefficients, typically by a third."}}, "run_times": {"this_property": ["r²SCAN single point, 2 runs (6 atoms): 7 s (72 k-points) and 16 s (240 k-points) on 4 vCPUs.", "r²SCAN single point with band energies, 2 runs (6 atoms, 72 k-points): 9 s (bands at 4 k-points) and 18 s (bands at 78 k-points) on 4 vCPUs (AMD EPYC).", "r²SCAN+SOC single point with band energies, 3 runs (6 atoms, 72 k-points): from 17 s (bands at 48 k-points) to 31 s (bands at 131 k-points) on 16 vCPUs (AMD EPYC), summing to 69 s.", "r²SCAN+SOC single point with band energies, 3 runs (6 atoms, 72 k-points): from 26 s (bands at 13 k-points) to 39 s (bands at 4 k-points) on 4 vCPUs, summing to 98 s.", "Gaussian-process model of a hybrid's correction to the bands, 3 runs: 1 to 2 s each on 4 vCPUs (AMD EPYC), summing to 4 s.", "HSE06+SOC single point with band energies, 2 runs (6 atoms, 32 k-points, light settings): 97 s (bands at 12 k-points) and 2.4 min (bands at 18 k-points) on 16 vCPUs (AMD EPYC).", "BoltzTraP2, band interpolation and Boltzmann transport (6 atoms, 10 bands, 252 irreducible k-points): 14 s on 4 vCPUs (AMD EPYC).", "BoltzTraP2, band interpolation and search for valleys (6 atoms, 10 bands, 252 irreducible k-points): 11 s on 4 vCPUs (AMD EPYC).", "Together these used 94 vCPU-minutes."]}}